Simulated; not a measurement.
{"formula": "Mn2VSe6", "space_group": "C2/m", "property": "Bader charges", "method": {"name": "r²SCAN+rVV10, with Bader's analysis of the density", "program": "our DFT code", "known_error": "In our tests on over 100 crystals, our DFT code's and VASP's mean charges of an element differed by 0.01 e in the median, and by about 0.3 e at most, in perchlorates, where our DFT code's match a calculation with all the electrons."}, "notes": ["Sites are numbered by element in the order of the structure's list, and are given only where an element's atoms differ by 0.05 e or more.", "A Bader charge is not an oxidation state: in a salt it's usually smaller, and in an alloy it also counts how the atoms share the space.", "Our own script averages the atoms' charges, and gives any maximum of the density on a bond between two like atoms of a non-metal or metalloid to those atoms.", "Electrons between the atoms, as in an electride, count as an atom's unless the density has a maximum there.", "The remaining notes are on the crystal's structure and ground state.", "Without a U, r²SCAN+rVV10 can turn an insulating sulfide or selenide with moments into a metal, as r²SCAN did GaV₄S₈ in our tests, though most such metals had no gap in HSE06 either.", "r²SCAN+rVV10 can give a metal moments that are too large, or that the real one lacks, and can choose the wrong order."], "structure": {"cell": {"a": 15.68, "b": 3.463, "c": 7.365, "beta": 105.65}, "sites": [["Mn", "4i", 0.3333, 0, 0.6673], ["V", "2a", 0, 0, 0], ["Se", "4i", 0.167, 0, 0.094], ["Se", "4i", 0.1689, 0, 0.5731], ["Se", "4i", 0.4974, 0, 0.752]], "relaxed_in": "r²SCAN+rVV10", "starting_structure": "a calculated one from the Alexandria database"}, "values": {"mean_charges_e": {"Mn": 1.13, "V": 1.41, "Se": -0.61}, "charges_of_unlike_sites_e": {"Se1": -0.62, "Se2": -0.54, "Se3": -0.67}, "mean_basin_volumes_Å3": {"Mn": 10.0, "V": 10.0, "Se": 27.1}}, "ground_state": {"method": "r²SCAN+rVV10", "program": "our DFT code", "energy_above_hull_meV_per_atom": 17, "magnetic_order": "ferromagnetic"}, "run_times": {"this_property": ["Our DFT code, r²SCAN+rVV10 single point with Bader charges (9 atoms, 640 k-points, spin-polarised): 89 s on 16 vCPUs (AMD EPYC)."]}}